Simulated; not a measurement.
{"formula": "Rb6BiSb", "space_group": "P-6m2", "property": "relaxed structure and formation energy", "method": {"name": "r²SCAN+rVV10", "program": "dft"}, "notes": ["A learned potential took the relaxation's first steps, and DFT finished it. No distortion of lower symmetry was looked for, except any that an order of spins or orbitals brings, so the crystal may be unstable against one.", "The values with spin–orbit coupling rest on a further run, with no atom moved. All the others leave it out.", "The hull is built from a list of measured and predicted phases of these elements, in the same method. Most of those were relaxed by a learned potential and then loosely by DFT, which in a few left the potential's cell as it was.", "Without spin–orbit coupling, which lowers free atoms of Tl, Pb, Bi and Po, the cohesive energy is too high.", "A label such as Rb1 counts that element's sites, in the structure's order.", "The formation energy is relative to bcc Rb, rhombohedral Bi and rhombohedral Sb.", "Our list of phases has no other structure of this formula, so none was compared.", "Its two gaps alone don't show whether spin–orbit coupling has inverted the bands.", "Without spin–orbit coupling, the gap in r²SCAN+rVV10 of a compound of Pb, Bi or Po can be far wider than the real one, as it is in PbTe and Bi₂Te₃.", "With spin–orbit coupling a gap in r²SCAN+rVV10 is usually too narrow, unless the bands are inverted, so it needn't be nearer the real one than the gap without."], "caution": "Some of these results are doubtful; see the notes after them.", "structure": {"cell": {"a": 6.356, "c": 11.217}, "sites": [["Rb", "1a", 0, 0, 0], ["Rb", "1b", 0, 0, 0.5], ["Rb", "2h", "1/3", "2/3", 0.3355], ["Rb", "2i", "2/3", "1/3", 0.1686], ["Bi", "1c", "1/3", "2/3", 0], ["Sb", "1f", "2/3", "1/3", 0.5]], "relaxed_in": "r²SCAN+rVV10", "before_relaxation": {"source": "a calculated one from the Open Quantum Materials Database", "space_group": "P-6m2", "cell": {"a": 6.451, "c": 11.428}, "sites": [["Rb", "1a", 0, 0, 0], ["Rb", "1b", 0, 0, 0.5], ["Rb", "2h", "1/3", "2/3", 0.3333], ["Rb", "2i", "2/3", "1/3", 0.1712], ["Bi", "1c", "1/3", "2/3", 0], ["Sb", "1f", "2/3", "1/3", 0.5]]}}, "values": {"formation_energy_eV_per_atom": -0.494, "energy_above_hull_meV_per_atom": 4, "cohesive_energy_eV_per_atom": 1.79, "band_gap_eV": 0.27, "gap_is_direct": false, "least_direct_gap_eV": 0.41, "density_g_per_cm3": 3.57, "volume_Å3_per_atom": 49.06, "magnetic_order": "none", "formation_energy_with_spin_orbit_eV_per_atom": -0.493, "band_gap_with_spin_orbit_eV": 0.07, "least_direct_gap_with_spin_orbit_eV": 0.12, "dimensions_of_bonding": 3, "is_polar": false, "nearest_neighbours_Å": {"Rb–Bi": 3.67, "Rb–Sb": 3.67, "Rb–Rb": 3.69}, "neighbours": {"Rb1": "3 Bi at 3.67 Å and 6 Rb at 4.13 Å", "Rb2": "3 Sb at 3.67 Å and 6 Rb at 4.11 Å", "Rb3": "7 Rb (1 at 3.69, 3 at 4.11 and 3 at 4.12 Å), 1 Bi at 3.76 Å and 3 Sb at 4.11 Å", "Rb4": "1 Sb at 3.72 Å, 7 Rb (1 at 3.78, 3 at 4.12 and 3 at 4.13 Å) and 3 Bi at 4.13 Å", "Bi": "11 Rb (3 at 3.67, 2 at 3.76 and 6 at 4.13 Å)", "Sb": "11 Rb (3 at 3.67, 2 at 3.72 and 6 at 4.11 Å)"}, "lowest_mixture_of_other_formulas": [{"formula": "Rb3Bi", "space_group": "Fm-3m", "share_of_atoms": 0.5, "formation_energy_eV_per_atom": -0.48, "structure_is_from": "the Materials Project"}, {"formula": "Rb3Sb", "space_group": "Fm-3m", "share_of_atoms": 0.5, "formation_energy_eV_per_atom": -0.517, "structure_is_from": "the Materials Project"}], "energy_above_that_mixture_meV_per_atom": 4}, "notes_on_the_results": {"notes": ["With a gap as narrow as this crystal's, r²SCAN+rVV10 can put the wrong valley lowest, as it does in Ge.", "The relaxed crystal is itself among the listed phases, one from OQMD.", "No moments survive from a start with parallel spins.", "The band gap is indirect, from M to Γ. The least direct gap lies at Γ."], "on_the_method": {"known_error": "On compounds with a large volume per atom in our tests, it missed measured formation enthalpies by 0.06 eV per atom and volumes by 1.7% on average. Its competing phases and elements may have used any of our builds. Put on one zero, their energies agreed within 0.13 meV per atom in nine of ten, but about one magnetic run in fifty ended in another state."}}, "run_times": {"relaxation_and_ground_state": ["The learned potential PET-MAD, first guess at the structure, which DFT may not use (8 atoms): 17 s on 4 vCPUs (AMD EPYC).", "r²SCAN+rVV10 single point, 4 runs (8 atoms): from 10 s (48 k-points, light settings) to 22 s (32 k-points, spin-polarised) on 4 vCPUs (Intel Xeon), summing to 60 s.", "r²SCAN+rVV10 relaxation (8 atoms, 75 k-points, 6 steps): 37 s on 4 vCPUs (Intel Xeon).", "r²SCAN+rVV10 relaxation (8 atoms, 144 k-points, 2 steps): 12 s on 16 vCPUs (Intel Xeon).", "r²SCAN+rVV10 single point with band energies (8 atoms, 75 k-points, bands at 56 k-points): 14 s on 16 vCPUs (Intel Xeon).", "r²SCAN+rVV10 single point with band energies (8 atoms, 75 k-points, bands at 19 k-points): 20 s on 4 vCPUs (Intel Xeon).", "r²SCAN+rVV10+SOC single point with band energies, 2 runs (8 atoms, 48 k-points): 15 s (bands at 8 k-points) and 15 s (with a search for the band edges over many further k-points) on 16 vCPUs (Intel Xeon).", "Together these used 24 vCPU-minutes."]}}